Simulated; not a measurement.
{"formula": "Zn3TeO6", "space_group": "R3", "property": "band gap", "method": {"name": "HSE06, without phonons or spin–orbit coupling, but for the values that name the coupling", "program": "dft", "known_error": "In our tests on 31 oxides and halides of Zn, Cd, Ga, In, Ge, Sn or Sb, HSE06's gap was nearly always narrower than the measured one, by 0.55 eV on average."}, "notes": ["HSE06's band edges were sought on its k-mesh, at points where the ground state's bands lie at or near their edges, and where its own levels pointed to a narrower gap. So a place that symmetry doesn't fix is usually taken from those bands, and is only rough.", "The change that spin–orbit coupling makes to the gap is from HSE06 made self-consistent with it.", "Coordinates of k are in the reciprocal axes of the conventional cell."], "caution": "The crystal's structure or ground state is in some doubt; see the notes after the results.", "structure": {"cell": {"a": 5.19, "c": 13.794}, "sites": [["Zn", "3a", 0, 0, 0], ["Zn", "3a", 0, 0, 0.2201], ["Zn", "3a", 0, 0, 0.4919], ["Te", "3a", 0, 0, 0.7068], ["O", "9b", 0.0321, 0.6994, 0.7786], ["O", "9b", 0.0452, 0.3708, 0.2844]], "relaxed_in": "r²SCAN", "starting_structure": "a calculated one from the Open Quantum Materials Database"}, "values": {"band_gap_eV": 3.25, "gap_type": "indirect", "valence_top_at": "near k = (0, 0, 0.7)", "conduction_bottom_at": "Γ", "least_direct_gap_eV": 3.28, "least_direct_gap_at": "Γ", "band_gap_with_spin_orbit_eV": 3.25, "least_direct_gap_with_spin_orbit_eV": 3.28}, "ground_state": {"method": "r²SCAN", "program": "dft", "energy_above_hull_meV_per_atom": 30, "band_gap_eV": 2.0, "band_gap_with_spin_orbit_eV": 2.0, "magnetic_order": "none"}, "notes_on_the_results": {"notes": ["The remaining notes are on the crystal's structure and ground state.", "The crystal lies 30 meV per atom above another structure of this formula, one built by analogy with a form of Zn₂CoTeO₆, in space group C2/c.", "Another structure of this formula, a measured one (COD 2211529) in space group C2/c, lies 23 meV per atom below the crystal."]}, "run_times": {"this_property": ["HSE06 single point with band energies, 2 runs (10 atoms): 9 s (50 k-points, bands at 1 k-point) and 14 s (98 k-points, bands at 3 k-points) on 16 vCPUs (AMD EPYC).", "HSE06+SOC single point with band energies (10 atoms, 50 k-points, bands at 1 k-point): 2.0 min on 16 vCPUs (Intel Xeon).", "Together these used 38 vCPU-minutes."]}}